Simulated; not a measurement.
{"formula": "Pt(SeO3)2", "space_group": "Pa-3", "property": "relaxed structure and formation energy", "method": {"name": "r²SCAN", "program": "our DFT code", "known_error": "On oxides and halides in our tests, it missed measured formation enthalpies by 0.07 eV per atom and volumes by 1% on average. Its competing phases and elements may have used any of our builds. Put on one zero, their energies agreed within 0.13 meV per atom in nine of ten, but about one magnetic run in fifty ended in another state."}, "notes": ["A learned potential took the relaxation's first steps, and DFT finished it. No distortion of lower symmetry was looked for, except any that an order of spins or orbitals brings, so the crystal may be unstable against one.", "The values with spin–orbit coupling rest on a further run, with no atom moved. All the others leave it out. In our tests on six compounds, our DFT code and VASP differed by 0.01 eV per atom on average in the coupling's effect on the formation energy.", "The hull is built from a list of measured and predicted phases of these elements, in the same method. Most of those were relaxed by a learned potential and then loosely by DFT, which in a few left the potential's cell as it was.", "In our tests the cohesive energies of 22 transition metals missed by 0.4 eV per atom on average, and a compound carries its elements' errors in proportion.", "The formation energy is relative to fcc Pt, trigonal Se and O₂ molecules.", "Our list of phases has no other structure of this formula, so none was compared.", "In our tests on compounds of Rh, Ir, Pd, Pt or Au with oxygen or a halogen, the gap in r²SCAN was typically 30 to 50% narrower than HSE06's, which may itself be too wide."], "structure": {"cell": {"a": 7.951}, "sites": [["Pt", "4a", 0, 0, 0], ["Se", "8c", 0.3347, 0.3347, 0.3347], ["O", "24d", 0.0228, 0.5257, 0.7487]], "relaxed_in": "r²SCAN", "before_relaxation": {"source": "a guess, made by putting other elements into another crystal's structure, and relaxing or resizing it with learned potentials", "space_group": "Pa-3", "cell": {"a": 7.99}, "sites": [["Pt", "4a", 0, 0, 0], ["Se", "8c", 0.3337, 0.3337, 0.3337], ["O", "24d", 0.0246, 0.5272, 0.749]]}}, "values": {"formation_energy_eV_per_atom": -0.719, "energy_above_hull_meV_per_atom": 0, "cohesive_energy_eV_per_atom": 3.81, "band_gap_eV": 1.38, "gap_is_direct": true, "least_direct_gap_eV": 1.38, "density_g_per_cm3": 5.93, "volume_Å3_per_atom": 13.96, "magnetic_order": "none", "formation_energy_with_spin_orbit_eV_per_atom": -0.729, "band_gap_with_spin_orbit_eV": 1.44, "least_direct_gap_with_spin_orbit_eV": 1.44, "dimensions_of_bonding": 3, "is_polar": false, "nearest_neighbours_Å": {"Se–O": 1.73, "Pt–O": 2.0}, "neighbours": {"Pt": "6 O at 2.00 Å [PtO₆ octahedron]", "Se": "3 O at 1.73 Å [SeO₃ trigonal pyramid]", "O": "1 Se at 1.73 Å and 1 Pt at 2.00 Å (Se–O–Pt 121°)"}, "lowest_mixture_of_other_formulas": [{"formula": "SeO2", "space_group": "P4_2/mbc", "share_of_atoms": 0.667, "formation_energy_eV_per_atom": -0.705, "structure_is_from": "the Materials Project"}, {"formula": "PtO2", "space_group": "Pnnm", "share_of_atoms": 0.333, "formation_energy_eV_per_atom": -0.625, "structure_is_from": "the Materials Project"}], "energy_above_that_mixture_meV_per_atom": -41}, "notes_on_the_results": {"notes": ["Through its 6 O, Pt shares corners with 6 Se. Through its 3 O, Se shares corners with 3 Pt.", "The relaxed crystal is itself among the listed phases, one built by analogy with a form of SnSe₂O₆.", "No moments survive from a start with parallel spins.", "The band gap is direct, at Γ."]}, "run_times": {"relaxation_and_ground_state": ["The learned potential PET-MAD, first guess at the structure, which DFT may not use (36 atoms): 11 s on 4 vCPUs (Intel Xeon).", "Our DFT code, r²SCAN single point, 2 runs (36 atoms, 3×3×3 k-mesh): 12 s and 20 s (spin-polarised) on 4 vCPUs (AMD EPYC).", "Our DFT code, r²SCAN single point (36 atoms, 5×5×5 k-mesh): 10 s on 16 vCPUs (AMD EPYC).", "Our DFT code, r²SCAN relaxation (36 atoms, 3×3×3 k-mesh, 6 steps): 11 s on 16 vCPUs (AMD EPYC).", "Our DFT code, r²SCAN single point with band energies (36 atoms, 3×3×3 k-mesh, bands at 22 k-points): 12 s on 16 vCPUs (AMD EPYC).", "Our DFT code, r²SCAN single point with band energies (36 atoms, 3×3×3 k-mesh, bands at 2 k-points): 13 s on 4 vCPUs (AMD EPYC).", "Our DFT code, r²SCAN+SOC single point with band energies, 2 runs (36 atoms, 3×3×3 k-mesh, bands at 8 k-points): 20 to 23 s each on 16 vCPUs (AMD EPYC).", "Together these used 24 vCPU-minutes."]}}